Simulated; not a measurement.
{"formula": "ZnSnAsP", "space_group": "I2_12_12_1", "property": "point defect", "of": {"defect": "P vacancy"}, "method": {"name": "DD-RSH-CAM supercell at one k-point, with the atoms held where r²SCAN left them after a search in PBEsol, and corrected for its size", "program": "VASP 6.6.1, with our DFT code for the band gap and the permittivities, and pydefect 0.10.1 for the correction", "known_error": "Seven anion vacancies' levels were 0.2 eV from measured ones on average."}, "notes": ["Charges from +3 to −1 were calculated, in a supercell of 48 atoms whose images lie 10.8 Å apart. There, at one mean-value k-point, away from Γ, VASP relaxed twelve defect structures with PBEsol, and then, with r²SCAN, the best at each charge that the defect held. A relaxation stops, often at its first step in the second functional, once it is predicted to gain under 4 meV more in the first or 8 meV in the second, and that gain is counted. One that runs out of steps may have up to 50 meV left. The size correction (after Kumagai and Oba) uses a static permittivity of 14.1 to 14.3 by axis."], "values": {"host_band_gap_eV": 1.22, "stable_charges": [1, 0, -1], "transition_levels": [{"charges": "+1/0", "above_valence_band_eV": 0.48, "below_conduction_band_eV": 0.73}, {"charges": "0/-1", "above_valence_band_eV": 0.73, "below_conduction_band_eV": 0.48}]}, "structure": {"cell": {"a": 5.737, "b": 5.766, "c": 11.557}, "sites": [["Zn", "4c", 0, 0.25, 0.1164], ["Sn", "4c", 0, 0.25, 0.6236], ["As", "4a", 0.779, 0, 0.25], ["P", "4b", 0.25, 0.0169, 0]], "relaxed_in": "r²SCAN", "starting_structure": "a calculated one, made by putting other elements into a structure from the Materials Project or the Crystallography Open Database and relaxing it with the learned potential PET-OMat"}, "ground_state": {"method": "r²SCAN", "program": "our DFT code", "energy_above_hull_meV_per_atom": 5, "magnetic_order": "none"}, "notes_on_the_results": {"notes": ["VASP then ran DD-RSH-CAM on three of the defect's structures and on the perfect cell, with the atoms held. Those are the states that were stable in r²SCAN or might become so, and the hybrid hasn't tested any other charge. The valence-band top is the perfect cell's highest level, moved by r²SCAN's step from its k-point to the true top, and the gap of 1.2 eV is DD-RSH-CAM's by our DFT code. These values leave out spin–orbit coupling, which narrows the ground state's gap by 0.06 eV. DD-RSH-CAM's share of exact exchange falls from 100% at short range to 8% at long range, which is the inverse of the crystal's electronic permittivity, and is half way between at 0.4 Å.", "As the Fermi level rises through the gap, the defect's charge goes from +1 to 0, then −1. (+1/0) lies 0.48 eV above the valence-band top and 0.73 eV below the conduction-band bottom. (0/−1) lies 0.73 eV above the valence-band top and 0.48 eV below the conduction-band bottom.", "Counting from the valence-band top, the study from r²SCAN's energies, in HSE06's gap of 1.1 eV, has (0/−1) at 0.70 eV. That puts (0/−1) 0.44 eV below HSE06's conduction-band bottom.", "At a charge of +1, its 2 nearest Zn (at first 2.38 Å away) move about 0.5 Å outwards, and its 2 nearest Sn (at first 2.54 Å away) move about 0.3 Å inwards. At a charge of 0, with one unpaired electron and 65% of the atoms' spin on two Sn and two As, its 2 nearest Zn (at first 2.38 Å away) move about 0.45 Å outwards, and its 2 nearest Sn (at first 2.54 Å away) move about 0.35 Å inwards. At a charge of −1, its 2 nearest Zn (at first 2.38 Å away) move about 0.35 Å outwards, and its 2 nearest Sn (at first 2.54 Å away) move about 0.4 Å inwards.", "The remaining notes are on the crystal's structure and ground state.", "At its size, the gap in r²SCAN is typically 20 to 40% too narrow, by our tests, and can be under half the real one."]}, "run_times": {"this_property": ["Our DFT code, r²SCAN DFPT permittivity and Born charges with their ground state (8 atoms, 200 k-points, further k-points of its own for the field's response): 98 s on 16 vCPUs (AMD EPYC).", "Our DFT code, RPA@r²SCAN dielectric matrix at one q-point with its ground state (8 atoms, 4 k-points, 797 empty bands, 150 eV screening cutoff): 15 s on 16 vCPUs (AMD EPYC).", "Our DFT code, DD-RSH-CAM single point (8 atoms, 75 k-points): 64 s on 16 vCPUs (AMD EPYC).", "Our DFT code, DD-RSH-CAM's screened stand-in single point with band energies (8 atoms, 75 k-points, bands at 1 k-point): 81 s on 16 vCPUs (AMD EPYC).", "Our DFT code, r²SCAN single point (8 atoms, 48 k-points): 7 s on 4 vCPUs (AMD EPYC).", "Our DFT code, HSE06 single point with band energies (8 atoms, 75 k-points, bands at 1 k-point): 56 s on 16 vCPUs (AMD EPYC).", "Our DFT code, r²SCAN single point with band energies (8 atoms, 5×5×5 k-mesh, bands at 4 k-points): 12 s on 4 vCPUs (AMD EPYC).", "Our DFT code, r²SCAN DFPT Γ-point phonons, permittivity and Born charges with their ground state (8 atoms, 200 k-points, further k-points of its own for the field's response): 6.9 min on 16 vCPUs (AMD EPYC).", "pydefect, finite-size charge corrections, 13 runs: 2 to 6 s each on 4 vCPUs, summing to 36 s.", "Its runs, timed or not, include those on the perfect crystal, and the semilocal search for the defect's structures."]}}